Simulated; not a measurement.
{"formula": "Sc5Rh6In", "space_group": "Cmmm", "property": "plasma frequency and Fermi velocity", "method": {"name": "r²SCAN", "program": "The DFT code and BoltzTraP2 26.3.1", "known_error": "In our tests on 28 metals, its plasma frequencies missed the measured ones by 13% in the median and were mostly too high, most of all in the magnets Fe and FeSn, at 1.7 and 2.6 times the measured."}, "notes": ["BoltzTraP2 interpolated the bands from 9255 irreducible k-points. The sums over the Fermi surface are at 300 K, without spin–orbit coupling. The plasma frequency is Drude's, unscreened. All electrons are taken to have one mean free path λ, which isn't calculated. Correlations that make electrons heavier are left out."], "structure": {"cell": {"a": 4.517, "b": 13.562, "c": 6.446}, "sites": [["Sc", "2a", 0, 0, 0], ["Sc", "4i", 0, 0.3333, 0], ["Sc", "4j", 0, 0.337, 0.5], ["Rh", "4l", 0, 0.5, 0.2433], ["Rh", "8n", 0, 0.1686, 0.2491], ["In", "2d", 0, 0, 0.5]], "relaxed_in": "r²SCAN", "starting_structure": "a calculated one from the Alexandria database"}, "values": {"plasma_frequency_eV": 3.08, "rms_fermi_velocity_1e5_m_per_s": 4.87, "resistivity_times_mean_free_path_1e-16_ohm_m2": 27.8, "lowest_plasma_frequency_eV": 2.95, "highest_plasma_frequency_eV": 3.24, "resistivity_times_mean_free_path_along_best_axis_1e-16_ohm_m2": 25.8, "resistivity_times_mean_free_path_along_worst_axis_1e-16_ohm_m2": 29.8}, "ground_state": {"method": "r²SCAN", "program": "dft", "energy_above_hull_meV_per_atom": 8, "magnetic_order": "none"}, "notes_on_the_results": {"notes": ["The plasma frequency is 3.24 eV along c, 3.02 along b and 2.95 along a, with a root mean square of 3.08. On their own k-mesh, these sums have 0.25 states per eV and atom at the Fermi level.", "The resistivity times λ is 25.8 × 10⁻¹⁶ Ω m² along c, 28.2 along b and 29.8 along a, with a harmonic mean of 27.8."]}, "run_times": {"this_property": ["r²SCAN single point with band energies, 23 runs (12 atoms, 216 k-points): from 12 s (bands at 80 k-points) to 42 s (bands at 1,028 k-points) on 16 vCPUs (AMD EPYC), summing to 11 min.", "BoltzTraP2, band interpolation and Boltzmann transport, 4 runs (12 atoms, 6 bands): from 6 s (80 irreducible k-points) to 12 s (1,222 irreducible k-points) on 4 vCPUs (AMD EPYC), summing to 31 s.", "BoltzTraP2, band interpolation and Boltzmann transport, 2 runs (12 atoms, 6 bands): 35 s (3,381 irreducible k-points) and 6.6 min (9,255 irreducible k-points) on 32 vCPUs (AMD EPYC).", "Together these used 6.7 vCPU-hours."]}}